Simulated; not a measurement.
{"material": "amorphous SiO₂/largely crystalline HfO₂ with an oxide layer of 75% Y and 25% Eu", "family": "dipole layers between amorphous silica and largely crystalline hafnia", "design": {"dopant": "Y", "codopant": "Eu", "share": 25}, "added_cations_1e14_per_cm2": {"Eu": 1.81, "Y": 5.44}, "method": "Learned potentials made this structure. NEP89 quenched the two films, and PET-MAD relaxed them, and then, with every mass set to 25 u, melted the middle of the stack at 5000 K, held it at 3200 K for 4.5 ps, cooled it to 1400 K in 9 ps and then to 100 K, and relaxed it. r²SCAN in VASP at 420 eV (PAW, Γ point, dipole correction) then relaxed it for up to 12 steps, towards 0.12 eV/Å. Atoms tagged 0 stayed where the potentials put them, and those tagged 2 moved as one body. A threshold shift is the vacuum step of a blank, which is the same stack with a layer of HfO₂, less this stack's. The learned potential is poor for open 4f shells, so it melted Y in place of Eu, and only the DFT relaxation tells the two apart. There Eu is trivalent, with its 4f electrons held in the core, so their levels are left out of the gap. Our DFT code has no PAW file of Eu, Gd or Yb with 4f in the core, so VASP calculated these cells. The undoped ones are our DFT code's.", "check_against_measurements": "This method missed its check: for six elements, differences between mean shifts were 0.32 V off, where 0.25 was allowed and predicting no change gives 0.44. That supports a large change's direction, and not its size. The other quantities are unchecked. No measured shift was compared for Eu. Measured with Y alone, in other stacks: −0.14 V for 0.1 nm of its oxide, and −0.22 V for 0.7 nm (Zheng et al., IEEE Transactions on Electron Devices, 2022).", "limits": "There is no silicon channel, gate metal or fixed charge, and the layer was put at the interface by hand. The potentials have no explicit long-range electrostatics. PET-MAD's energies favour large dipoles more than r²SCAN's do, so it probably exaggerates differences between layers. The slab's free faces can set its gap. The melt's height is fixed by an assumed volume for each oxide, which the added thickness mostly repeats.", "note": "This is one small glass. Its step scatters from glass to glass by 0.6 to 1.2 V, depending on the layer, so only the mean of many is a prediction. A state's shares are of its weight inside VASP's PAW spheres, and another division would give other shares.", "zero_of_the_shifts": "The blank only adds HfO₂ to HfO₂, which should shift nothing, yet its vacuum step lies 0.26 ± 0.05 V from that of the stack with no layer, for an unknown cause. So the zero of these shifts is unsure by about that much, and those from the blank were mostly more negative than the measured ones.", "threshold_shift_of_all_cells_V": {"mean": -0.601, "standard_error": 0.073, "cells": 128, "mean_from_the_stack_with_no_layer": -0.336}, "r2SCAN": {"vacuum_step_hafnia_less_silica_eV": -1.926, "slab_gap_eV": 3.455, "highest_filled_state_shares": {"O": 0.91, "Si": 0.0, "Hf": 0.07, "Eu": 0.0, "Y": 0.02}, "lowest_empty_state_shares": {"O": 0.14, "Si": 0.0, "Hf": 0.85, "Eu": 0.0, "Y": 0.01}, "threshold_shift_V": 0.224, "largest_force_left_eV_per_angstrom": 0.938, "dopants": {"Eu": {"effective_coordination_number": 5.26, "oxygen_bond_angstrom": 2.267, "share_of_its_oxygens_on_Si": 0.77, "share_of_its_oxygens_on_Hf": 0.46}, "Y": {"effective_coordination_number": 5.24, "oxygen_bond_angstrom": 2.274, "share_of_its_oxygens_on_Si": 0.44, "share_of_its_oxygens_on_Hf": 0.7}}, "Si_O_Si_bridges": 37, "oxygens_on_one_Si": 22, "O_O_bonds": 0}, "structure_from_the_learned_potentials": {"cell_angstrom": [10.5, 10.5, 29.0], "elements": "O O O O O Si Si Si Si O Si Si O O O O O O O O Si Si O O Si Si O O O O Si O O Si Si O O Si O O Si Si Si Si O Si O O O O O O Si Si O O O Si O O O O O Si O O O O O Si O O Hf O Hf Hf Hf Hf O O O O O O O O O O O Hf O O O O O O O O O O O O O O Hf Hf Hf O O O O O Hf Hf Hf O O O O O Hf Hf Hf Hf Hf Hf O Hf O Hf Hf O O O O O Hf Hf O O Hf O O O Eu O O Y O O Y O O O O O O Y Y Eu O Y O Y", "tags": "01101001111001001110010101100011110000111111101110000111000000000011100122111121112121122122212112121221121221212121121212212222112211112122211211111111111111111111", "positions_angstrom": [[1.5, 6.109, 8.657], [1.626, 1.772, 12.541], [10.447, 9.597, 13.07], [9.453, 1.032, 5.33], [8.406, 8.112, 11.464], [4.208, 8.184, 6.336], [9.647, 2.476, 6.125], [8.347, 6.505, 11.087], [3.412, 8.018, 11.255], [3.759, 9.422, 10.589], [7.074, 4.224, 9.589], [3.072, 6.487, 8.524], [7.533, 4.379, 8.027], [8.074, 3.184, 10.342], [8.498, 3.562, 5.712], [2.8, 2.696, 7.65], [2.194, 1.467, 9.921], [0.093, 2.815, 10.716], [9.136, 4.904, 14.864], [9.347, 2.106, 7.688], [7.524, 4.675, 6.44], [9.167, 2.092, 10.83], [7.769, 8.031, 7.769], [2.531, 3.828, 11.04], [6.704, 9.218, 7.799], [0.224, 7.059, 9.013], [7.206, 5.775, 10.234], [3.265, 4.152, 5.565], [8.193, 6.123, 6.056], [9.105, 8.671, 5.529], [1.661, 2.492, 11.097], [1.52, 10.392, 15.505], [9.099, 0.731, 9.859], [9.124, 8.294, 16.037], [9.963, 10.041, 5.842], [0.976, 9.902, 5.322], [5.645, 8.907, 6.614], [2.952, 1.328, 8.514], [9.14, 9.899, 15.846], [6.603, 0.629, 14.293], [9.196, 6.18, 13.887], [4.412, 7.747, 14.054], [4.174, 4.042, 14.755], [6.071, 1.753, 15.285], [0.595, 8.427, 9.77], [2.338, 2.895, 6.093], [0.114, 7.73, 16.048], [3.558, 6.776, 10.104], [3.805, 9.21, 14.459], [3.351, 7.867, 7.689], [0.69, 3.065, 5.961], [9.98, 10.101, 7.464], [4.397, 5.188, 6.203], [5.028, 10.253, 9.955], [5.897, 9.104, 9.186], [5.886, 7.468, 14.512], [5.934, 4.643, 6.0], [2.359, 10.478, 5.937], [3.961, 5.355, 7.772], [3.424, 9.337, 5.516], [2.252, 0.192, 7.57], [2.692, 1.472, 5.343], [4.458, 0.77, 8.778], [8.807, 7.499, 6.662], [10.143, 7.243, 7.525], [4.354, 6.725, 5.588], [2.03, 8.042, 12.073], [8.904, 1.45, 12.317], [5.569, 3.848, 9.883], [9.003, 0.622, 8.246], [7.481, 0.161, 7.816], [4.447, 7.471, 12.394], [4.097, 4.945, 23.249], [5.247, 3.194, 23.674], [8.713, 8.439, 19.363], [5.978, 2.592, 18.295], [3.584, 6.476, 16.903], [8.887, 3.575, 16.375], [10.497, 3.204, 23.678], [3.816, 6.929, 19.203], [4.263, 2.438, 19.309], [1.757, 3.457, 20.023], [2.805, 3.202, 23.624], [8.182, 7.96, 17.377], [5.567, 4.946, 21.86], [9.433, 3.82, 19.824], [9.3, 6.389, 19.526], [5.566, 8.447, 21.857], [10.493, 10.203, 23.673], [0.039, 8.238, 11.703], [8.052, 10.201, 23.623], [8.094, 8.451, 21.666], [5.568, 1.449, 21.855], [8.358, 5.765, 12.542], [2.802, 10.199, 23.62], [9.129, 10.396, 19.226], [5.712, 4.545, 18.528], [2.846, 1.454, 21.665], [6.798, 9.532, 19.767], [2.844, 8.453, 21.661], [5.526, 1.177, 16.775], [5.244, 10.198, 23.67], [5.242, 6.696, 23.672], [5.348, 7.53, 17.252], [5.372, 8.311, 19.123], [1.432, 10.204, 22.147], [2.379, 1.552, 19.474], [8.095, 4.95, 21.668], [10.493, 6.7, 23.674], [2.583, 4.904, 17.818], [8.05, 6.704, 23.623], [1.464, 6.597, 20.059], [6.686, 3.198, 22.148], [9.004, 1.825, 19.654], [1.436, 3.204, 22.149], [3.92, 9.67, 18.791], [8.006, 5.018, 17.475], [8.097, 1.453, 21.667], [1.677, 10.251, 20.051], [8.054, 3.201, 23.625], [0.353, 5.08, 19.274], [4.095, 8.447, 23.246], [9.345, 8.45, 23.251], [7.676, 5.031, 19.457], [6.682, 6.697, 22.149], [9.348, 4.95, 23.252], [2.801, 6.702, 23.616], [4.1, 1.447, 23.249], [6.698, 6.773, 19.981], [1.611, 3.248, 16.726], [6.683, 10.199, 22.148], [0.316, 8.453, 21.861], [10.481, 2.319, 15.84], [4.844, 5.007, 15.948], [0.099, 4.432, 17.386], [4.519, 4.656, 13.345], [9.349, 1.453, 23.252], [2.137, 8.388, 19.234], [0.318, 1.456, 21.861], [2.846, 4.948, 21.663], [1.43, 6.702, 22.145], [0.049, 6.846, 13.291], [2.532, 1.546, 17.421], [0.316, 4.952, 21.859], [6.754, 6.318, 16.078], [2.588, 3.875, 15.182], [3.243, 6.844, 14.871], [7.42, 10.3, 12.528], [0.213, 8.596, 18.641], [4.704, 2.49, 14.788], [0.11, 0.017, 17.342], [2.553, 8.214, 17.164], [0.372, 1.779, 18.724], [9.784, 6.35, 10.224], [8.426, 7.369, 14.806], [7.005, 3.019, 20.058], [7.126, 2.941, 15.635], [1.51, 8.356, 14.576], [3.789, 4.714, 19.687], [4.31, 4.834, 11.28], [5.948, 0.318, 11.135], [3.618, 10.266, 16.435], [8.097, 2.219, 17.921], [0.249, 1.063, 13.909]]}, "structure_after_r2SCAN": {"cell_angstrom": [10.5, 10.5, 29.0], "elements": "O O O O O Si Si Si Si O Si Si O O O O O O O O Si Si O O Si Si O O O O Si O O Si Si O O Si O O Si Si Si Si O Si O O O O O O Si Si O O O Si O O O O O Si O O O O O Si O O Hf O Hf Hf Hf Hf O O O O O O O O O O O Hf O O O O O O O O O O O O O O Hf Hf Hf O O O O O Hf Hf Hf O O O O O Hf Hf Hf Hf Hf Hf O Hf O Hf Hf O O O O O Hf Hf O O Hf O O O Eu O O Y O O Y O O O O O O Y Y Eu O Y O Y", "tags": "01101001111001001110010101100011110000111111101110000111000000000011100122111121112121122122212112121221121221212121121212212222112211112122211211111111111111111111", "positions_angstrom": [[1.5, 6.109, 8.657], [1.764, 1.883, 12.418], [10.151, 9.654, 12.651], [9.453, 1.032, 5.33], [8.425, 8.023, 11.374], [4.208, 8.184, 6.336], [9.647, 2.476, 6.125], [8.342, 6.433, 11.018], [3.475, 8.019, 11.235], [3.891, 9.46, 10.712], [7.09, 4.146, 9.556], [3.072, 6.487, 8.524], [7.533, 4.379, 8.027], [8.165, 3.227, 10.319], [8.498, 3.562, 5.712], [2.8, 2.696, 7.65], [2.231, 1.471, 9.921], [0.22, 2.948, 10.515], [9.346, 4.574, 14.598], [9.347, 2.106, 7.688], [7.524, 4.675, 6.44], [9.329, 2.206, 10.765], [7.769, 8.031, 7.769], [2.637, 3.944, 10.902], [6.704, 9.218, 7.799], [0.218, 7.015, 8.987], [7.129, 5.68, 10.277], [3.265, 4.152, 5.565], [8.193, 6.123, 6.056], [9.105, 8.671, 5.529], [1.758, 2.62, 10.987], [1.908, 10.021, 15.149], [9.129, 0.77, 9.872], [9.279, 8.038, 15.997], [9.963, 10.041, 5.842], [0.976, 9.902, 5.322], [5.645, 8.907, 6.614], [2.952, 1.328, 8.514], [9.367, 9.636, 15.782], [7.243, 0.579, 14.076], [9.404, 5.978, 13.784], [4.812, 7.264, 13.837], [4.362, 3.479, 14.517], [6.497, 1.486, 15.125], [0.614, 8.36, 9.778], [2.338, 2.895, 6.093], [0.338, 7.606, 16.02], [3.522, 6.831, 10.059], [4.453, 8.765, 14.357], [3.351, 7.867, 7.689], [0.69, 3.065, 5.961], [9.98, 10.101, 7.464], [4.397, 5.188, 6.203], [5.101, 10.297, 9.956], [5.902, 9.097, 9.185], [6.225, 6.567, 14.01], [5.934, 4.643, 6.0], [2.359, 10.478, 5.937], [3.961, 5.355, 7.772], [3.424, 9.337, 5.516], [2.252, 0.192, 7.57], [2.692, 1.472, 5.343], [4.458, 0.77, 8.778], [8.807, 7.499, 6.662], [10.143, 7.243, 7.525], [4.354, 6.725, 5.588], [2.112, 8.121, 12.117], [9.187, 1.637, 12.271], [5.606, 3.671, 9.751], [9.003, 0.622, 8.246], [7.481, 0.161, 7.816], [4.515, 7.191, 12.202], [4.726, 4.613, 22.902], [5.876, 2.862, 23.327], [9.363, 8.123, 19.245], [6.595, 2.32, 17.918], [4.01, 6.12, 16.652], [9.392, 3.248, 16.15], [11.126, 2.872, 23.331], [4.498, 6.624, 18.806], [4.862, 2.166, 18.924], [2.351, 3.101, 19.708], [3.434, 2.87, 23.277], [8.469, 7.786, 17.44], [6.196, 4.613, 21.513], [10.084, 3.481, 19.488], [9.951, 6.052, 19.232], [6.195, 8.115, 21.51], [11.122, 9.871, 23.326], [0.095, 8.118, 11.67], [8.68, 9.869, 23.276], [8.722, 8.119, 21.319], [6.197, 1.116, 21.508], [8.548, 5.666, 12.439], [3.431, 9.867, 23.273], [9.764, 10.08, 19.021], [6.325, 4.29, 18.137], [3.475, 1.122, 21.318], [7.349, 9.228, 19.517], [3.473, 8.12, 21.314], [6.118, 0.741, 16.579], [5.873, 9.866, 23.323], [5.871, 6.364, 23.325], [5.846, 6.991, 16.711], [6.165, 7.917, 18.542], [2.061, 9.872, 21.8], [3.006, 1.244, 19.137], [8.724, 4.618, 21.321], [11.122, 6.368, 23.327], [2.932, 4.596, 17.61], [8.679, 6.372, 23.276], [2.157, 6.242, 19.74], [7.315, 2.866, 21.801], [9.628, 1.518, 19.32], [2.064, 2.872, 21.802], [4.629, 9.212, 18.311], [8.631, 4.743, 17.207], [8.726, 1.121, 21.32], [2.406, 9.934, 19.712], [8.683, 2.869, 23.278], [0.998, 4.771, 18.937], [4.724, 8.115, 22.899], [9.974, 8.118, 22.904], [8.311, 4.736, 19.146], [7.31, 6.365, 21.802], [9.977, 4.618, 22.905], [3.43, 6.37, 23.269], [4.729, 1.115, 22.902], [7.322, 6.45, 19.677], [1.99, 2.769, 16.513], [7.312, 9.867, 21.801], [0.945, 8.12, 21.514], [10.875, 1.955, 15.59], [4.918, 4.428, 15.765], [0.551, 4.052, 17.072], [4.859, 4.094, 13.161], [9.978, 1.121, 22.905], [2.818, 8.057, 18.958], [0.947, 1.124, 21.514], [3.475, 4.615, 21.316], [2.06, 6.369, 21.798], [0.24, 6.743, 13.268], [3.151, 1.19, 17.104], [0.945, 4.62, 21.512], [7.001, 5.33, 15.637], [2.778, 3.326, 14.85], [3.58, 6.428, 14.638], [7.836, 10.35, 12.136], [0.843, 8.244, 18.534], [4.99, 1.96, 14.682], [0.607, -0.5, 17.053], [2.957, 7.854, 16.848], [0.998, 1.437, 18.318], [9.754, 6.272, 10.131], [8.638, 7.027, 14.842], [7.61, 2.722, 19.693], [7.265, 2.867, 15.723], [1.904, 7.902, 14.593], [4.384, 4.402, 19.343], [4.52, 4.861, 11.184], [6.102, 0.433, 11.021], [4.184, 9.958, 16.144], [8.7, 1.872, 17.592], [0.539, 0.84, 13.654]]}, "run_times": ["melt and quench of 2 cells with the learned potential PET-MAD, 64 runs (164 atoms): 2,312 to 5,777 s each on 4 vCPUs (AMD EPYC, Intel Xeon).", "r²SCAN relaxation in VASP, 128 runs (164 atoms): 1,114 to 4,416 s each on 16 vCPUs (AMD EPYC, Intel Xeon).", "HSE06 single point in VASP, 4 runs (164 atoms): 1,417 to 2,151 s each on 16 vCPUs (AMD EPYC)."]}